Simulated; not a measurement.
{"formula": "Ag6TeS2", "space_group": "C2/c", "property": "relaxed structure and formation energy", "method": {"name": "r²SCAN", "program": "dft", "known_error": "On compounds other than oxides and halides in our tests, it missed measured formation enthalpies by 0.06 eV per atom and volumes by 1.6% on average. Its competing phases and elements may have used any of our builds. Put on one zero, their energies agreed within 0.13 meV per atom in nine of ten, but about one magnetic run in fifty ended in another state."}, "notes": ["A learned potential took the relaxation's first steps, and DFT finished it. No distortion of lower symmetry was looked for, except any that an order of spins or orbitals brings, so the crystal may be unstable against one.", "The values with spin–orbit coupling rest on a further run, with no atom moved. All the others leave it out.", "The hull is built from a list of measured and predicted phases of these elements, in the same method. Most of those were relaxed by a learned potential and then loosely by DFT, which in a few left the potential's cell as it was.", "In our tests the cohesive energies of 22 transition metals missed by 0.4 eV per atom on average, and a compound carries its elements' errors in proportion.", "A label such as Ag1 counts that element's sites, in the structure's order.", "The formation energy is relative to fcc Ag, trigonal Te and orthorhombic S₈.", "Our list of phases has no other structure of this formula, so none was compared.", "r²SCAN puts Cu's and Ag's filled d levels too high, so such a compound's gap is typically 0.6 to 1.1 eV too narrow, and can close."], "caution": "Some of these results are doubtful; see the notes after them.", "structure": {"cell": {"a": 14.929, "b": 7.002, "c": 9.158, "beta": 124.72}, "sites": [["Ag", "8f", 0.0924, 0.233, 0.1995], ["Ag", "8f", 0.1076, 0.461, 0.928], ["Ag", "8f", 0.1347, 0.1323, 0.5743], ["Te", "4e", 0, 0.929, 0.25], ["S", "8f", 0.1808, 0.4579, 0.7389]], "relaxed_in": "r²SCAN", "before_relaxation": {"source": "a calculated one from the Alexandria database", "space_group": "C2/c", "cell": {"a": 15.184, "b": 7.009, "c": 9.159, "beta": 124.48}, "sites": [["Ag", "8f", 0.0888, 0.236, 0.1987], ["Ag", "8f", 0.1064, 0.4589, 0.9325], ["Ag", "8f", 0.136, 0.1281, 0.5799], ["Te", "4e", 0, 0.9257, 0.25], ["S", "8f", 0.1814, 0.4571, 0.7454]]}}, "values": {"formation_energy_eV_per_atom": -0.089, "energy_above_hull_meV_per_atom": 29, "cohesive_energy_eV_per_atom": 2.91, "band_gap_eV": 0.52, "gap_is_direct": false, "least_direct_gap_eV": 0.67, "density_g_per_cm3": 7.08, "volume_Å3_per_atom": 21.86, "magnetic_order": "none", "formation_energy_with_spin_orbit_eV_per_atom": -0.085, "band_gap_with_spin_orbit_eV": 0.52, "least_direct_gap_with_spin_orbit_eV": 0.64, "dimensions_of_bonding": 3, "is_polar": false, "nearest_neighbours_Å": {"Ag–S": 2.45, "Ag–Te": 2.72}, "neighbours": {"Ag1": "2 S at 2.45 and 3.37 Å, 1 Te at 2.72 Å and 7 Ag at 2.91 to 3.37 Å", "Ag2": "2 S at 2.47 and 2.52 Å (136° apart), 4 Ag (1 at 2.91, 1 at 3.00 and 2 at 3.07 Å) and 1 Te at 3.12 Å", "Ag3": "2 S at 2.58 and 2.60 Å, 2 Te at 2.84 and 3.24 Å and 4 Ag at 2.93 to 3.19 Å", "Te": "8 Ag at 2.72 to 3.24 Å", "S": "6 Ag (5 at 2.45 to 2.60 and 1 at 3.37 Å)"}, "lowest_mixture_of_other_formulas": [{"formula": "Ag2S", "space_group": "Cmcm", "share_of_atoms": 0.667, "formation_energy_eV_per_atom": -0.125, "structure_is_from": "the Materials Project"}, {"formula": "Ag2Te", "space_group": "P2_1/c", "share_of_atoms": 0.333, "formation_energy_eV_per_atom": -0.103, "structure_is_from": "our own calculations"}], "energy_above_that_mixture_meV_per_atom": 29}, "notes_on_the_results": {"notes": ["With a gap as narrow as this crystal's, r²SCAN can put the wrong valley lowest, as it does in Ge.", "Through its 1 Te and 2 S, Ag1 shares edges with 2 Ag, and corners with 13 Ag (Ag–S/Te–Ag 64 to 141°). Through its 1 Te and 2 S, Ag2 shares an edge with 1 Ag, and corners with 15 Ag (Ag–S/Te–Ag 58 to 146°). Through its 2 Te and 2 S, Ag3 shares edges with 4 Ag, and corners with 16 Ag (Ag–Te/S–Ag 64 to 165°).", "No moments survive from a start with parallel spins.", "The band gap is indirect, from the zone-boundary point k = (1, 0, 0) to Γ. The least direct gap lies at Γ. Here k is in the reciprocal axes of the conventional cell."]}, "run_times": {"relaxation_and_ground_state": ["The learned potential PET-MAD, first guess at the structure, which DFT may not use (18 atoms): 10 s on 4 vCPUs (AMD EPYC).", "r²SCAN single point, 2 runs (18 atoms): 19 s (30 k-points, spin-polarised) and 31 s (36 k-points) on 4 vCPUs (AMD EPYC).", "r²SCAN single point, 2 runs (18 atoms): 8 s (96 k-points) and 10 s (128 k-points) on 16 vCPUs (AMD EPYC).", "r²SCAN relaxation (18 atoms, 48 k-points, 7 steps): 54 s on 4 vCPUs (Intel Xeon 6975P-C).", "r²SCAN single point with band energies, 2 runs (18 atoms, 72 k-points): 8 s (bands at 10 k-points) and 18 s (bands at 116 k-points) on 16 vCPUs (AMD EPYC).", "r²SCAN+SOC single point with band energies (18 atoms, 36 k-points, bands at 10 k-points): 4 s on one H100 GPU.", "Together these used 19 vCPU-minutes and 4 s of an H100."]}}